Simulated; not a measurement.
{"formula": "Sr2MnN2", "space_group": "C2/m", "property": "Bader charges", "method": {"name": "r²SCAN, with Bader's analysis of the density", "program": "our DFT code", "known_error": "In our tests on over 100 crystals, our DFT code's and VASP's mean charges of an element differed by 0.01 e in the median, and by about 0.3 e at most, in perchlorates, where our DFT code's match a calculation with all the electrons."}, "notes": ["Sites are numbered by element in the order of the structure's list, and are given only where an element's atoms differ by 0.05 e or more.", "A Bader charge is not an oxidation state: in a salt it's usually smaller, and in an alloy it also counts how the atoms share the space.", "Our own script averages the atoms' charges, and gives any maximum of the density on a bond between two like atoms of a non-metal or metalloid to those atoms.", "The remaining notes are on the crystal's structure and ground state.", "r²SCAN can choose the wrong magnetic order, or give one to a crystal that really has none."], "caution": "The crystal's structure or ground state is in some doubt; see the notes after the results.", "structure": {"cell": {"a": 11.427, "b": 5.367, "c": 6.86, "beta": 120.07}, "sites": [["Sr", "4i", 0.0316, 0, 0.2722], ["Sr", "4i", 0.3195, 0, 0.8806], ["Mn", "4i", 0.3738, 0, 0.3729], ["N", "4i", 0.2, 0, 0.1443], ["N", "4i", 0.488, 0, 0.6957]], "relaxed_in": "r²SCAN", "starting_structure": "a calculated one from the Alexandria database"}, "values": {"mean_charges_e": {"Sr": 1.38, "Mn": 0.66, "N": -1.71}, "charges_of_unlike_sites_e": {"N1": -1.77, "N2": -1.65}, "mean_basin_volumes_Å3": {"Sr": 19.0, "Mn": 17.8, "N": 17.6}}, "ground_state": {"method": "r²SCAN", "program": "our DFT code", "energy_above_hull_meV_per_atom": 34, "magnetic_order": "antiferromagnetic"}, "notes_on_the_results": {"notes": ["The remaining notes are on the crystal's structure and ground state.", "Without a U, the gap in r²SCAN of a compound with moments on an open d shell can be several times too narrow."]}, "run_times": {"this_property": ["Our DFT code, r²SCAN single point with Bader charges (20 atoms, 120 k-points, spin-polarised): 46 s on 16 vCPUs (AMD EPYC)."]}}